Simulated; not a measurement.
{"material": "amorphous SiO₂/largely crystalline HfO₂ with an oxide layer of 75% Y and 25% Lu", "family": "dipole layers between amorphous silica and largely crystalline hafnia", "design": {"dopant": "Y", "codopant": "Lu", "share": 25}, "added_cations_1e14_per_cm2": {"Lu": 1.81, "Y": 5.44}, "method": "Learned potentials made this structure. NEP89 quenched the two films, and PET-MAD relaxed them, and then, with every mass set to 25 u, melted the middle of the stack at 5000 K, held it at 3200 K for 4.5 ps, cooled it to 1400 K in 9 ps and then to 100 K, and relaxed it. r²SCAN at 500 eV (PAW, Γ point, dipole correction) then relaxed it for up to 12 steps, towards 0.12 eV/Å. Atoms tagged 0 stayed where the potentials put them, and those tagged 2 moved as one body. The undoped stacks' and crystalline oxides' values were calculated beforehand in the DFT code, with the same PAW files. A threshold shift is the vacuum step of a blank, which is the same stack with a layer of HfO₂, less this stack's.", "check_against_measurements": "This method missed its check: for six elements, differences between mean shifts were 0.32 V off, where 0.25 was allowed and predicting no change gives 0.44. That supports a large change's direction, and not its size. The other quantities are unchecked. No measured shift was compared for Lu. Measured with Y alone, in other stacks: −0.14 V for 0.1 nm of its oxide, and −0.22 V for 0.7 nm (Zheng et al., IEEE Transactions on Electron Devices, 2022).", "limits": "There is no silicon channel, gate metal or fixed charge, and the layer was put at the interface by hand. The potentials have no explicit long-range electrostatics. PET-MAD's energies favour large dipoles more than r²SCAN's do, so it probably exaggerates differences between layers. The slab's free faces can set its gap. The melt's height is fixed by an assumed volume for each oxide, which the added thickness mostly repeats.", "note": "This is one small glass. Its step scatters from glass to glass by 0.6 to 1.2 V, depending on the layer, so only the mean of many is a prediction. A state's shares are as the DFT code divides it among the atoms, and another division would give other shares.", "zero_of_the_shifts": "The blank only adds HfO₂ to HfO₂, which should shift nothing, yet its vacuum step lies 0.26 ± 0.05 V from that of the stack with no layer, for an unknown cause. So the zero of these shifts is unsure by about that much, and those from the blank were mostly more negative than the measured ones.", "threshold_shift_of_all_cells_V": {"mean": -0.288, "standard_error": 0.077, "cells": 128, "mean_from_the_stack_with_no_layer": -0.024}, "r2SCAN": {"vacuum_step_hafnia_less_silica_eV": -2.102, "slab_gap_eV": 3.911, "highest_filled_state_shares": {"O": 0.92, "Si": 0.03, "Hf": 0.02, "Y": 0.01, "Lu": 0.02}, "lowest_empty_state_shares": {"O": 0.4, "Si": 0.0, "Hf": 0.6, "Y": 0.0, "Lu": 0.0}, "threshold_shift_V": 0.458, "largest_force_left_eV_per_angstrom": 0.114, "dopants": {"Lu": {"effective_coordination_number": 5.44, "oxygen_bond_angstrom": 2.235, "share_of_its_oxygens_on_Si": 0.55, "share_of_its_oxygens_on_Hf": 0.55}, "Y": {"effective_coordination_number": 5.25, "oxygen_bond_angstrom": 2.28, "share_of_its_oxygens_on_Si": 0.5, "share_of_its_oxygens_on_Hf": 0.57}}, "Si_O_Si_bridges": 40, "oxygens_on_one_Si": 16, "O_O_bonds": 0}, "structure_from_the_learned_potentials": {"cell_angstrom": [10.5, 10.5, 29.0], "elements": "O O O O O O Si Si Si O O O Si O Si Si Si Si O O O O O Si O O O Si O O Si O O O Si O O O Si O O Si O O O O O Si Si O Si O O O O O Si O O Si O Si O Si Si Si O O Si O O O O Hf Hf O Hf Hf O O Hf O O O Hf O O O O O O O Hf O Hf O O O O O Hf Hf O O O Hf Hf Hf O Hf O Hf O O O Hf O Hf O O O O O Hf O O O O O Hf O O Hf O Hf O O O Hf O O Hf Hf O Y O Y O Y O O O O O O Y Y O O O Y Lu O Lu", "tags": "11001100000011010001100001110101101101101100000100001011100001010101011112222112122221212122212121222122211211112112121221211112221211111111221211111111111111111111", "positions_angstrom": [[3.231, 5.405, 10.617], [4.237, 1.886, 12.111], [2.245, 6.961, 5.829], [9.739, 0.756, 5.042], [2.146, 7.613, 12.325], [0.524, 9.447, 18.009], [4.377, 3.445, 6.61], [8.325, 4.834, 6.39], [2.793, 5.748, 6.757], [3.972, 4.904, 5.978], [1.731, 2.239, 8.68], [9.006, 8.667, 5.37], [7.556, 9.748, 11.669], [6.85, 8.452, 12.389], [6.05, 4.673, 8.618], [1.159, 1.314, 14.439], [5.438, 9.182, 6.446], [8.047, 7.608, 6.167], [8.058, 1.578, 6.813], [5.304, 1.548, 14.495], [4.649, 7.103, 12.489], [2.16, 9.079, 7.579], [0.265, 2.458, 6.619], [9.608, 6.411, 8.401], [4.755, 3.789, 8.17], [7.156, 4.107, 9.688], [6.644, 6.224, 13.898], [3.539, 8.198, 11.764], [3.973, 8.956, 5.771], [1.237, 5.464, 14.054], [6.451, 1.424, 6.69], [9.814, 5.829, 15.702], [4.322, 3.946, 13.814], [10.213, 9.863, 7.249], [0.84, 6.416, 15.328], [10.176, 1.71, 10.294], [1.187, 9.284, 5.172], [5.479, 6.035, 9.263], [3.6, 0.652, 11.302], [9.506, 5.06, 7.503], [9.225, 5.926, 9.916], [4.166, 2.286, 13.695], [5.422, 9.258, 8.089], [1.712, 4.614, 7.229], [3.032, 2.526, 6.496], [6.487, 8.022, 6.04], [5.645, 2.652, 5.978], [3.921, 6.409, 9.559], [9.346, 2.083, 5.952], [3.34, 6.514, 8.069], [2.411, 8.58, 6.043], [6.914, 4.845, 7.237], [9.166, 9.564, 11.535], [8.411, 7.38, 7.776], [0.816, 9.976, 9.47], [3.747, 9.747, 12.161], [1.044, 1.128, 9.73], [0.404, 7.352, 8.172], [8.251, 6.157, 5.453], [1.647, 2.975, 7.251], [6.047, 0.08, 5.887], [6.319, 6.925, 12.476], [5.942, 1.275, 8.223], [8.103, 4.971, 10.711], [10.173, 9.781, 5.628], [5.667, 10.464, 9.144], [8.738, 3.546, 5.469], [6.806, 10.062, 10.246], [0.667, 8.96, 8.193], [8.791, 4.001, 11.814], [7.451, 0.517, 12.706], [4.32, 0.374, 9.909], [0.768, 8.017, 15.003], [2.008, 4.581, 22.426], [9.005, 4.575, 22.432], [0.256, 0.44, 22.134], [0.262, 7.164, 23.527], [7.352, 8.536, 19.83], [7.314, 6.147, 16.315], [7.259, 5.69, 22.147], [10.133, 9.544, 16.112], [7.259, 0.441, 22.141], [5.511, 6.021, 23.958], [0.241, 3.161, 21.943], [3.758, 1.912, 23.527], [6.388, 1.383, 16.749], [2.006, 0.772, 23.944], [7.477, 6.88, 18.809], [5.505, 3.209, 23.911], [2.012, 9.716, 20.231], [2.017, 8.464, 23.89], [3.775, 8.414, 21.939], [0.253, 1.913, 23.526], [9.037, 7.962, 16.768], [3.766, 7.167, 23.526], [2.048, 4.702, 20.318], [9.012, 8.462, 23.904], [4.846, 7.261, 18.768], [2.012, 6.025, 23.95], [2.0, 3.211, 23.893], [5.512, 9.826, 22.422], [0.455, 8.264, 19.638], [9.008, 0.766, 23.952], [3.761, 0.441, 22.132], [5.516, 8.463, 23.902], [7.152, 3.532, 19.803], [5.727, 0.575, 18.367], [5.511, 4.576, 22.435], [6.517, 8.625, 15.434], [3.528, 3.331, 19.762], [3.654, 4.278, 18.05], [8.925, 5.827, 17.679], [5.503, 0.766, 23.95], [1.522, 2.385, 19.269], [10.247, 6.443, 19.106], [7.256, 1.913, 23.534], [6.777, 9.339, 18.079], [9.007, 9.826, 22.425], [1.14, 0.716, 15.99], [9.014, 6.019, 23.956], [3.766, 3.162, 21.946], [3.926, 9.789, 18.08], [3.763, 5.688, 22.142], [3.765, 8.671, 19.75], [1.776, 6.17, 16.59], [5.367, 4.228, 20.299], [7.424, 4.23, 17.962], [8.999, 3.21, 23.91], [7.254, 3.159, 21.949], [2.01, 9.83, 22.419], [9.123, 9.266, 20.198], [0.258, 5.687, 22.141], [3.321, 6.147, 17.781], [7.204, 1.675, 19.264], [0.329, 3.956, 19.637], [8.953, 4.278, 20.344], [10.01, 3.972, 17.824], [4.113, 1.625, 19.012], [6.156, 7.564, 17.127], [5.588, 9.627, 20.312], [0.256, 8.412, 21.941], [7.264, 7.166, 23.533], [8.233, 7.4, 14.849], [7.265, 8.411, 21.944], [9.531, 1.334, 12.227], [3.822, 7.928, 10.198], [8.398, 2.5, 16.865], [2.072, 1.044, 11.006], [9.553, 4.503, 13.796], [7.029, 6.015, 11.383], [9.323, 6.747, 13.266], [2.305, 7.35, 19.202], [4.691, 6.346, 16.319], [0.053, 2.481, 14.021], [0.647, 0.112, 13.444], [2.996, 5.438, 12.714], [2.092, 0.563, 18.174], [7.913, 3.613, 15.068], [8.983, 9.184, 14.367], [2.637, 1.927, 14.18], [5.981, 4.606, 15.33], [6.932, 0.184, 14.902], [8.824, 0.539, 16.103], [0.067, 8.499, 12.872]]}, "structure_after_r2SCAN": {"cell_angstrom": [10.5, 10.5, 29.0], "elements": "O O O O O O Si Si Si O O O Si O Si Si Si Si O O O O O Si O O O Si O O Si O O O Si O O O Si O O Si O O O O O Si Si O Si O O O O O Si O O Si O Si O Si Si Si O O Si O O O O Hf Hf O Hf Hf O O Hf O O O Hf O O O O O O O Hf O Hf O O O O O Hf Hf O O O Hf Hf Hf O Hf O Hf O O O Hf O Hf O O O O O Hf O O O O O Hf O O Hf O Hf O O O Hf O O Hf Hf O Y O Y O Y O O O O O O Y Y O O O Y Lu O Lu", "tags": "11001100000011010001100001110101101101101100000100001011100001010101011112222112122221212122212121222122211211112112121221211112221211111111221211111111111111111111", "positions_angstrom": [[3.237, 5.539, 10.654], [4.194, 2.11, 11.997], [2.245, 6.961, 5.829], [9.739, 0.756, 5.042], [2.183, 7.829, 12.27], [0.462, 10.022, 17.872], [4.377, 3.445, 6.61], [8.325, 4.834, 6.39], [2.793, 5.748, 6.757], [3.972, 4.904, 5.978], [1.731, 2.239, 8.68], [9.006, 8.667, 5.37], [7.554, 9.952, 11.648], [6.947, 8.618, 12.416], [6.05, 4.673, 8.618], [1.109, 1.772, 14.347], [5.438, 9.182, 6.446], [8.047, 7.608, 6.167], [8.058, 1.578, 6.813], [5.112, 1.594, 14.377], [4.697, 7.285, 12.454], [2.16, 9.079, 7.579], [0.265, 2.458, 6.619], [9.608, 6.411, 8.401], [4.755, 3.789, 8.17], [7.144, 4.148, 9.716], [6.712, 6.462, 13.878], [3.595, 8.364, 11.708], [3.973, 8.956, 5.771], [1.225, 5.806, 14.062], [6.451, 1.424, 6.69], [9.76, 6.294, 15.632], [4.442, 4.174, 13.793], [10.213, 9.863, 7.249], [0.806, 6.829, 15.27], [10.162, 1.795, 10.229], [1.187, 9.284, 5.172], [5.486, 6.052, 9.244], [3.6, 0.803, 11.258], [9.506, 5.06, 7.503], [9.229, 5.958, 9.917], [4.145, 2.544, 13.586], [5.422, 9.258, 8.089], [1.712, 4.614, 7.229], [3.032, 2.526, 6.496], [6.487, 8.022, 6.04], [5.645, 2.652, 5.978], [3.945, 6.482, 9.553], [9.346, 2.083, 5.952], [3.34, 6.514, 8.069], [2.411, 8.58, 6.043], [6.914, 4.845, 7.237], [9.157, 9.852, 11.489], [8.411, 7.38, 7.776], [0.804, 9.984, 9.473], [3.835, 9.91, 12.117], [1.024, 1.146, 9.726], [0.404, 7.352, 8.172], [8.251, 6.157, 5.453], [1.647, 2.975, 7.251], [6.047, 0.08, 5.887], [6.358, 7.103, 12.444], [5.942, 1.275, 8.223], [8.07, 5.064, 10.704], [10.173, 9.781, 5.628], [5.614, 10.484, 9.132], [8.738, 3.546, 5.469], [6.735, 10.111, 10.25], [0.667, 8.96, 8.193], [8.763, 4.119, 11.827], [7.386, 0.778, 12.606], [4.26, 0.47, 9.844], [0.772, 8.422, 14.907], [1.928, 5.267, 22.274], [8.925, 5.261, 22.28], [0.176, 1.126, 21.982], [0.181, 7.85, 23.375], [7.277, 9.19, 19.67], [7.266, 6.701, 16.25], [7.179, 6.376, 21.995], [10.125, 10.042, 15.931], [7.179, 1.127, 21.989], [5.43, 6.707, 23.806], [0.16, 3.847, 21.791], [3.677, 2.598, 23.375], [6.294, 2.042, 16.596], [1.926, 1.458, 23.792], [7.438, 7.502, 18.711], [5.425, 3.895, 23.759], [1.922, 10.367, 20.089], [1.936, 9.15, 23.738], [3.695, 9.1, 21.787], [0.172, 2.599, 23.374], [9.037, 8.463, 16.636], [3.686, 7.853, 23.374], [2.016, 5.387, 20.162], [8.932, 9.148, 23.752], [4.788, 7.895, 18.675], [1.932, 6.711, 23.798], [1.919, 3.897, 23.741], [5.431, 10.512, 22.27], [0.399, 8.875, 19.49], [8.928, 1.452, 23.8], [3.68, 1.127, 21.98], [5.436, 9.149, 23.75], [7.059, 4.155, 19.646], [5.633, 1.201, 18.203], [5.431, 5.262, 22.283], [6.481, 9.07, 15.285], [3.442, 3.946, 19.628], [3.702, 4.86, 17.92], [8.858, 6.393, 17.58], [5.422, 1.452, 23.798], [1.471, 3.078, 19.141], [10.24, 6.99, 18.988], [7.175, 2.599, 23.382], [6.676, 9.955, 17.908], [8.927, 10.512, 22.273], [1.097, 1.278, 15.924], [8.934, 6.705, 23.804], [3.685, 3.848, 21.794], [3.831, 10.424, 17.937], [3.683, 6.374, 21.99], [3.696, 9.319, 19.602], [1.7, 6.616, 16.577], [5.299, 4.874, 20.165], [7.264, 4.778, 17.774], [8.918, 3.896, 23.758], [7.173, 3.845, 21.797], [1.929, 10.516, 22.267], [9.045, 9.907, 20.037], [0.177, 6.373, 21.989], [3.284, 6.725, 17.709], [7.149, 2.287, 19.103], [0.251, 4.672, 19.516], [8.839, 4.958, 20.185], [9.883, 4.508, 17.745], [4.042, 2.239, 18.896], [6.093, 8.122, 17.003], [5.514, 10.307, 20.159], [0.175, 9.098, 21.789], [7.183, 7.852, 23.381], [8.208, 7.846, 14.714], [7.185, 9.097, 21.792], [9.43, 1.709, 12.152], [3.884, 8.026, 10.15], [8.355, 2.935, 16.863], [2.032, 1.072, 11.018], [9.495, 4.895, 13.772], [7.039, 6.158, 11.356], [9.363, 7.139, 13.184], [2.241, 7.999, 19.076], [4.631, 6.906, 16.241], [-0.005, 2.895, 13.889], [0.581, 0.479, 13.495], [2.996, 5.624, 12.738], [1.997, 1.2, 18.064], [7.902, 4.037, 15.062], [8.959, 9.617, 14.247], [2.56, 2.389, 14.005], [5.999, 4.996, 15.468], [6.908, 0.596, 14.801], [8.766, 0.994, 16.026], [0.131, 8.854, 12.771]]}, "run_times": ["melt and quench of 2 cells with the learned potential PET-MAD, 64 runs (164 atoms): 2,551 to 5,134 s each on 4 vCPUs (AMD EPYC, Intel Xeon).", "r²SCAN relaxation, 128 runs (164 atoms): 140 to 786 s each on 16 vCPUs (AMD EPYC, Intel Xeon).", "HSE06 single point, 4 runs (164 atoms): 558 to 772 s each on 16 vCPUs (AMD EPYC)."]}